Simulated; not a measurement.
{"formula": "La8RhSb2", "space_group": "C2/m", "property": "relaxed structure and formation energy", "method": {"name": "r²SCAN", "program": "dft", "known_error": "On alloys and other crystals with few anions or none in our tests, it missed measured formation enthalpies by 0.05 eV per atom and volumes by 1.5% on average. Its competing phases and elements may have used any of our builds. Put on one zero, their energies agreed within 0.13 meV per atom in nine of ten, but about one magnetic run in fifty ended in another state."}, "notes": ["A learned potential took the relaxation's first steps, and DFT finished it. No distortion of lower symmetry was looked for, except any that an order of spins or orbitals brings, so the crystal may be unstable against one.", "The values with spin–orbit coupling rest on a further run, with no atom moved and the spins started along c. All the others leave it out.", "The hull is built from a list of measured and predicted phases of these elements, in the same method. Most of those were relaxed by a learned potential and then loosely by DFT, which in a few left the potential's cell as it was.", "In our tests the cohesive energies of 22 transition metals missed by 0.4 eV per atom on average, and a compound carries its elements' errors in proportion.", "The states at the Fermi level are averaged over about 0.1 eV.", "A label such as La1 counts that element's sites, in the structure's order.", "The formation energy is relative to double hcp La, fcc Rh and rhombohedral Sb.", "Our list of phases has no other structure of this formula, so none was compared.", "r²SCAN can give a metal moments that are too large, or that the real one lacks, and can choose the wrong order."], "caution": "Some of these results are doubtful; see the notes after them.", "structure": {"cell": {"a": 19.168, "b": 4.447, "c": 8.904, "beta": 97.43}, "sites": [["La", "4i", 0.0891, 0, 0.5144], ["La", "4i", 0.1531, 0, 0.0152], ["La", "4i", 0.2906, 0, 0.64], ["La", "4i", 0.5014, 0, 0.2058], ["Rh", "2a", 0, 0, 0], ["Sb", "4i", 0.3196, 0, 0.2524]], "relaxed_in": "r²SCAN", "before_relaxation": {"source": "a calculated one from the Alexandria database", "space_group": "C2/m", "cell": {"a": 19.127, "b": 4.685, "c": 8.242, "beta": 98.95}, "sites": [["La", "4i", 0.0926, 0, 0.5043], ["La", "4i", 0.1492, 0, 0.0208], ["La", "4i", 0.288, 0, 0.6445], ["La", "4i", 0.4956, 0, 0.2161], ["Rh", "2a", 0, 0, 0], ["Sb", "4i", 0.3177, 0, 0.2437]]}}, "values": {"formation_energy_eV_per_atom": -0.683, "energy_above_hull_meV_per_atom": 81, "cohesive_energy_eV_per_atom": 4.5, "band_gap_eV": 0.0, "states_at_fermi_level_per_eV_per_atom": 0.75, "unenhanced_sommerfeld_coefficient_mJ_per_K2_per_mol_of_atoms": 1.77, "density_g_per_cm3": 6.43, "volume_Å3_per_atom": 34.21, "magnetic_order": "antiferromagnetic", "kind_of_order_is_decided_in_this_method": false, "net_moment_μB_per_formula_unit": 0.0, "formation_energy_with_spin_orbit_eV_per_atom": -0.683, "band_gap_with_spin_orbit_eV": 0.0, "states_at_fermi_level_with_spin_orbit_per_eV_per_atom": 0.75, "dimensions_of_bonding": 3, "is_polar": false, "nearest_neighbours_Å": {"La–Rh": 2.88, "La–Sb": 3.29}, "neighbours": {"La1": "2 Sb at 3.37 Å and 8 La at 3.39 to 3.91 Å", "La2": "1 Rh at 2.92 Å, 3 Sb (2 at 3.35 and 1 at 3.59 Å) and 4 La (2 at 3.83 and 2 at 4.01 Å)", "La3": "3 Sb (2 at 3.29 and 1 at 3.57 Å) and 8 La at 3.55 to 4.05 Å", "La4": "2 Rh at 2.88 Å (101° apart), 1 Sb at 3.56 Å and 8 La at 3.66 to 4.05 Å", "Rh": "6 La (4 at 2.88 and 2 at 2.92 Å) [octahedron, angles 79 to 101°]", "Sb": "9 La at 3.29 to 3.59 Å"}, "lowest_mixture_of_other_formulas": [{"formula": "La2Sb", "space_group": "I4/mmm", "share_of_atoms": 0.545, "formation_energy_eV_per_atom": -1.083, "structure_is_from": "the Materials Project"}, {"formula": "La7Rh3", "space_group": "P6_3mc", "share_of_atoms": 0.303, "formation_energy_eV_per_atom": -0.572, "structure_is_from": "the Materials Project"}, {"formula": "La", "share_of_atoms": 0.151}], "energy_above_that_mixture_meV_per_atom": 81}, "notes_on_the_results": {"notes": ["The magnetic order is undecided, since the lowest states are too close to rank with confidence.", "Against the structure on which the magnetic orders were first compared, the lowest one's relaxation strains the crystal by up to 2.1% and shifts atoms by up to 0.12 Å."]}, "run_times": {"relaxation_and_ground_state": ["The learned potential PET-MAD, first guess at the structure, which DFT may not use (11 atoms): 22 s on 4 vCPUs (Intel Xeon).", "r²SCAN single point, 2 runs (11 atoms): 28 s (96 k-points, light settings) and 2.3 min (30 k-points, spin-polarised) on 4 vCPUs (Intel Xeon).", "r²SCAN single point, 50 runs (spin-polarised): from 16 s (11 atoms, 96 k-points, light settings) to 10 min (22 atoms, 60 k-points, light settings) on 16 vCPUs, summing to 90 min.", "r²SCAN relaxation, 3 runs (spin-polarised): from 70 s (11 atoms, 120 k-points, 7 steps) to 3.7 min (22 atoms, 80 k-points, 7 steps) on 16 vCPUs, summing to 6.6 min.", "r²SCAN single point, 2 runs (22 atoms, spin-polarised, light settings): 4.8 min (60 k-points) and 8.9 min (48 k-points) on 16 vCPUs (Intel Xeon).", "r²SCAN single point with band energies (22 atoms, 144 k-points, bands at 109 k-points, spin-polarised): 3.0 min on 16 vCPUs (Intel Xeon).", "r²SCAN single point with density of states (22 atoms, 40 k-points, 320-point k-mesh for the density of states, spin-polarised): 65 s on 16 vCPUs (AMD EPYC).", "r²SCAN+SOC single point with density of states (22 atoms, 40 k-points, 320-point k-mesh for the density of states): 7.0 min on 16 vCPUs (AMD EPYC).", "Together these used 33 vCPU-hours."]}}